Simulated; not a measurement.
{"material": "Au(111) on Ni₂Si(210) (Co₂Si structure)", "family": "metal films on silicides and a germanide", "design": {"metal": "Au(111)", "substrate": "Ni2Si(210)"}, "interface": "Au(111) on Ni₂Si(210) (Co₂Si structure)", "metal_structure": "fcc", "model": "A clean film on a clean face, at 0 K. It is strained to a common cell with at least six of its atoms to a layer, and never to a smaller one or a multiple of that, even where the two lattices match, so it usually meets the face at many different sites. The work of adhesion is the work to part them, or twice the metal's surface energy if that is less. The contact angle follows from it by the Young–Dupré equation.", "method": "r²SCAN+rVV10 with PAW at 450 eV, in the DFT code. The learned potential PET-MAD searched for the face's reconstruction and the film's placing, and DFT relaxed the lowest that it found, with the ceramic's lower half held and the film's outer layers rigid. There is no dipole correction. Each material's crystal and surface energy, and an insulator's band edges, were calculated once beforehand, and aren't among this design's timed runs.", "check_against_measurements": {"summary": "No measurement of wetting was found for these crystals, so the values are unchecked. On insulating oxides and halides, the same method's changes were 0.73 J/m² off, against 0.84 for predicting none.", "properties": {}}, "known_limit": "The work to part is the strained film's, while the metal's surface energy is the unstrained one. The contact angle, the cap on the work of adhesion and any interface energy therefore mix the two, and may be biased where the strain changes the film's area by over 5%, as it does in this cell. The size of that bias wasn't calculated.", "warnings": ["To fit the cell, the film is strained by over 7% in one direction, far more than a thick film would hold. The work to part is that strained film's, while the metal's surface energy, which sets the contact angle and caps the work of adhesion, is the unstrained one."], "work_of_adhesion_J_per_m2": 2.45, "work_to_part_J_per_m2": 2.81, "work_to_part_before_sides_relax_J_per_m2": 2.93, "work_to_part_by_PET_MAD_J_per_m2": 2.15, "contact_angle_degrees": 0, "metal_surface_energy_J_per_m2": 1.22, "ceramic_surface_energy_mean_of_both_faces_J_per_m2": 2.19, "first_layer_above_highest_ceramic_atom_angstrom": 1.84, "first_layer_to_nearest_ceramic_atom": {"Au–Si": {"least_angstrom": 2.4, "mean_angstrom": 2.76}, "Au–Ni": {"least_angstrom": 2.53, "mean_angstrom": 2.62}}, "in_the_top_angstrom_of_a_cell_of_the_bare_face": "4 Si and 8 Ni", "area_angstrom2": 124.1, "film_principal_strains": [0.0947, -0.0267], "angle_as_laid_between_film_shortest_in_plane_bond_and_face_shortest_repeat_degrees": 10.3, "k_mesh": [3, 3, 1], "crystals": ["Ni₂Si is indexed in Pnma, with a = 4.908 Å, b = 3.693 Å, c = 6.997 Å, as DFT relaxed it. It started from the Crystallography Open Database's entry 2310985, which PET-MAD relaxed first."], "structure_relaxed_by_PET_MAD": {"cell_angstrom": [[-8.869, 6.997, 0.0], [-8.869, -6.997, 0.0], [0.0, 0.0, 28.88]], "elements": ["Si", "Si", "Si", "Si", "Ni", "Ni", "Ni", "Ni", "Ni", "Ni", "Ni", "Ni", "Ni", "Ni", "Ni", "Ni", "Ni", "Ni", "Ni", "Ni", "Si", "Si", "Si", "Si", "Si", "Si", "Si", "Si", "Ni", "Ni", "Ni", "Ni", "Ni", "Ni", "Ni", "Ni", "Ni", "Ni", "Ni", "Ni", "Ni", "Ni", "Ni", "Ni", "Si", "Si", "Si", "Si", "Si", "Si", "Si", "Si", "Ni", "Ni", "Ni", "Ni", "Ni", "Ni", "Ni", "Ni", "Ni", "Ni", "Ni", "Ni", "Ni", "Ni", "Ni", "Ni", "Si", "Si", "Si", "Si", "Si", "Si", "Si", "Si", "Ni", "Ni", "Ni", "Ni", "Ni", "Ni", "Ni", "Ni", "Ni", "Ni", "Ni", "Ni", "Ni", "Ni", "Ni", "Ni", "Si", "Si", "Si", "Si", "Si", "Si", "Si", "Si", "Ni", "Ni", "Ni", "Ni", "Ni", "Ni", "Ni", "Ni", "Ni", "Ni", "Ni", "Ni", "Ni", "Ni", "Ni", "Ni", "Si", "Si", "Si", "Si", "Au", "Au", "Au", "Au", "Au", "Au", "Au", "Au", "Au", "Au", "Au", "Au", "Au", "Au", "Au", "Au", "Au", "Au", "Au", "Au", "Au", "Au", "Au", "Au", "Au", "Au", "Au", "Au", "Au", "Au", "Au", "Au", "Au", "Au", "Au", "Au", "Au", "Au", "Au", "Au", "Au", "Au", "Au", "Au", "Au", "Au", "Au", "Au", "Au", "Au", "Au", "Au", "Au", "Au", "Au", "Au", "Au", "Au", "Au", "Au", "Au", "Au", "Au", "Au"], "positions_angstrom": [[-10.465, -2.66, 5.5], [-10.465, 4.337, 5.5], [-14.896, -0.834, 5.505], [-6.028, -0.834, 5.505], [-12.64, -1.402, 5.677], [-3.772, -1.402, 5.677], [-8.207, 4.902, 5.678], [-8.207, -2.094, 5.678], [-5.788, 3.937, 5.796], [-5.788, -3.06, 5.796], [-10.222, -0.432, 5.795], [-1.353, -0.432, 5.795], [-12.26, -3.896, 6.119], [-12.26, 3.1, 6.119], [-7.825, 0.4, 6.119], [-16.694, 0.4, 6.119], [-5.504, 1.392, 6.186], [-14.372, 1.392, 6.186], [-9.936, -4.884, 6.185], [-9.936, 2.112, 6.185], [-3.207, 0.841, 6.126], [-12.076, 0.841, 6.126], [-7.64, 2.659, 6.125], [-7.64, -4.338, 6.125], [-13.454, -2.676, 7.607], [-4.586, -2.676, 7.607], [-9.021, -0.822, 7.606], [-9.021, 6.175, 7.606], [-11.232, -2.039, 7.647], [-11.232, 4.958, 7.647], [-15.668, -1.458, 7.648], [-6.799, -1.458, 7.648], [-8.898, -3.11, 7.784], [-8.898, 3.887, 7.784], [-13.333, -0.388, 7.783], [-4.464, -0.388, 7.783], [-6.468, 3.054, 8.124], [-6.468, -3.942, 8.124], [-2.033, 0.445, 8.124], [-10.902, 0.445, 8.124], [-8.604, 1.446, 8.273], [-8.604, -5.551, 8.273], [-4.169, 2.053, 8.274], [-13.038, 2.053, 8.274], [-6.369, 0.784, 8.234], [-15.237, 0.784, 8.234], [-10.803, -4.281, 8.233], [-10.803, 2.716, 8.233], [-7.666, 4.295, 9.642], [-7.666, -2.701, 9.642], [-12.101, -0.797, 9.642], [-3.232, -0.797, 9.642], [-14.315, -2.051, 9.647], [-5.446, -2.051, 9.647], [-9.88, -1.447, 9.647], [-9.88, 5.55, 9.647], [-12.0, -3.079, 9.795], [-12.0, 3.918, 9.795], [-16.434, -0.419, 9.795], [-7.565, -0.419, 9.795], [-9.554, -3.927, 10.151], [-9.566, 3.086, 10.166], [-5.124, 0.424, 10.153], [-13.997, 0.421, 10.169], [-2.825, 1.457, 10.304], [-11.687, 1.469, 10.31], [-7.276, 2.048, 10.325], [-7.248, -4.975, 10.299], [-9.47, -6.223, 10.304], [-9.47, 0.79, 10.288], [-5.055, 2.724, 10.286], [-13.901, 2.71, 10.291], [-15.174, -0.772, 11.766], [-6.289, -0.772, 11.733], [-10.734, -2.722, 11.715], [-10.731, 4.266, 11.774], [-12.964, -1.485, 11.643], [-4.084, -1.499, 11.67], [-8.522, 4.966, 11.706], [-8.528, -1.992, 11.634], [-6.203, 3.946, 11.89], [-6.234, -3.069, 11.811], [-10.657, -0.425, 11.826], [-1.774, -0.457, 11.877], [-12.66, -3.914, 12.196], [-12.648, 3.076, 12.205], [-8.211, 0.427, 12.21], [-17.08, 0.412, 12.231], [-10.348, -4.994, 12.298], [-10.31, 2.031, 12.338], [-5.896, 1.489, 12.297], [-14.782, 1.49, 12.345], [-3.691, 0.753, 12.339], [-12.565, 0.78, 12.332], [-8.107, 2.741, 12.409], [-8.148, -4.268, 12.292], [-9.443, -0.773, 13.816], [-9.43, 6.253, 13.871], [-13.84, -2.742, 13.921], [-5.057, -2.756, 13.824], [-7.188, 5.52, 13.812], [-7.234, -1.536, 13.688], [-11.659, -1.973, 13.684], [-2.792, -2.035, 13.792], [-9.361, -3.016, 13.757], [-9.3, 3.978, 13.964], [-13.759, -0.467, 13.801], [-4.906, -0.514, 13.84], [-6.838, 2.992, 14.265], [-6.959, -3.959, 14.185], [-2.467, 0.486, 14.22], [-11.318, 0.441, 14.178], [-4.514, 1.944, 14.294], [-13.41, 2.035, 14.358], [-9.012, -5.456, 14.315], [-8.957, 1.473, 14.363], [-11.257, -4.158, 14.264], [-11.225, 2.734, 14.358], [-6.776, 0.654, 14.26], [-15.626, 0.759, 14.44], [-14.931, 2.314, 16.546], [-12.194, 1.002, 16.516], [-18.248, 6.637, 16.323], [-15.398, 5.427, 16.2], [-17.126, 0.496, 16.536], [-14.388, -0.74, 16.31], [-20.49, 5.012, 16.282], [-17.574, 3.645, 16.257], [-19.362, -1.223, 16.192], [-16.636, -2.469, 16.259], [-22.748, 3.338, 16.425], [-19.816, 1.915, 16.484], [-12.748, 4.086, 16.191], [-18.788, -4.23, 16.462], [-24.924, 1.494, 16.496], [-22.02, 0.166, 16.332], [-15.973, 3.798, 18.692], [-13.191, 2.447, 18.742], [-10.388, 1.056, 18.729], [-16.48, 6.744, 18.678], [-18.156, 2.014, 18.745], [-15.378, 0.609, 18.77], [-12.617, -0.706, 18.713], [-18.708, 5.016, 18.642], [-20.351, 0.187, 18.696], [-17.641, -1.15, 18.707], [-14.883, -2.371, 18.704], [-20.951, 3.31, 18.691], [-22.595, -1.519, 18.625], [-19.888, -2.8, 18.653], [-17.076, -4.128, 18.742], [-23.126, 1.512, 18.701], [-16.999, 5.121, 21.013], [-14.228, 3.809, 21.013], [-11.456, 2.498, 21.013], [-8.685, 1.186, 21.013], [-19.216, 3.372, 21.013], [-16.445, 2.06, 21.013], [-13.674, 0.748, 21.013], [-10.902, -0.564, 21.013], [-21.434, 1.623, 21.013], [-18.662, 0.311, 21.013], [-15.891, -1.001, 21.013], [-13.119, -2.313, 21.013], [-23.651, -0.126, 21.013], [-20.879, -1.438, 21.013], [-18.108, -2.75, 21.013], [-15.336, -4.062, 21.013], [-14.782, 2.206, 23.38], [-12.011, 0.894, 23.38], [-18.108, 6.579, 23.38], [-15.336, 5.267, 23.38], [-16.999, 0.457, 23.38], [-14.228, -0.855, 23.38], [-20.325, 4.83, 23.38], [-17.554, 3.518, 23.38], [-19.216, -1.292, 23.38], [-16.445, -2.604, 23.38], [-22.542, 3.081, 23.38], [-19.771, 1.769, 23.38], [-12.565, 3.955, 23.38], [-18.662, -4.353, 23.38], [-24.759, 1.331, 23.38], [-21.988, 0.02, 23.38]]}, "structure_relaxed_by_DFT": {"cell_angstrom": [[-8.869, 6.997, 0.0], [-8.869, -6.997, 0.0], [0.0, 0.0, 28.88]], "elements": ["Si", "Si", "Si", "Si", "Ni", "Ni", "Ni", "Ni", "Ni", "Ni", "Ni", "Ni", "Ni", "Ni", "Ni", "Ni", "Ni", "Ni", "Ni", "Ni", "Si", "Si", "Si", "Si", "Si", "Si", "Si", "Si", "Ni", "Ni", "Ni", "Ni", "Ni", "Ni", "Ni", "Ni", "Ni", "Ni", "Ni", "Ni", "Ni", "Ni", "Ni", "Ni", "Si", "Si", "Si", "Si", "Si", "Si", "Si", "Si", "Ni", "Ni", "Ni", "Ni", "Ni", "Ni", "Ni", "Ni", "Ni", "Ni", "Ni", "Ni", "Ni", "Ni", "Ni", "Ni", "Si", "Si", "Si", "Si", "Si", "Si", "Si", "Si", "Ni", "Ni", "Ni", "Ni", "Ni", "Ni", "Ni", "Ni", "Ni", "Ni", "Ni", "Ni", "Ni", "Ni", "Ni", "Ni", "Si", "Si", "Si", "Si", "Si", "Si", "Si", "Si", "Ni", "Ni", "Ni", "Ni", "Ni", "Ni", "Ni", "Ni", "Ni", "Ni", "Ni", "Ni", "Ni", "Ni", "Ni", "Ni", "Si", "Si", "Si", "Si", "Au", "Au", "Au", "Au", "Au", "Au", "Au", "Au", "Au", "Au", "Au", "Au", "Au", "Au", "Au", "Au", "Au", "Au", "Au", "Au", "Au", "Au", "Au", "Au", "Au", "Au", "Au", "Au", "Au", "Au", "Au", "Au", "Au", "Au", "Au", "Au", "Au", "Au", "Au", "Au", "Au", "Au", "Au", "Au", "Au", "Au", "Au", "Au", "Au", "Au", "Au", "Au", "Au", "Au", "Au", "Au", "Au", "Au", "Au", "Au", "Au", "Au", "Au", "Au"], "positions_angstrom": [[-10.465, -2.66, 5.5], [-10.465, 4.337, 5.5], [-14.896, -0.834, 5.505], [-6.028, -0.834, 5.505], [-12.64, -1.402, 5.677], [-3.772, -1.402, 5.677], [-8.207, 4.902, 5.678], [-8.207, -2.094, 5.678], [-5.788, 3.937, 5.796], [-5.788, -3.06, 5.796], [-10.222, -0.432, 5.795], [-1.353, -0.432, 5.795], [-12.26, -3.896, 6.119], [-12.26, 3.1, 6.119], [-7.825, 0.4, 6.119], [-16.694, 0.4, 6.119], [-5.504, 1.392, 6.186], [-14.372, 1.392, 6.186], [-9.936, -4.884, 6.185], [-9.936, 2.112, 6.185], [-3.207, 0.841, 6.126], [-12.076, 0.841, 6.126], [-7.64, 2.659, 6.125], [-7.64, -4.338, 6.125], [-13.454, -2.676, 7.607], [-4.586, -2.676, 7.607], [-9.021, -0.822, 7.606], [-9.021, 6.175, 7.606], [-11.232, -2.039, 7.647], [-11.232, 4.958, 7.647], [-15.668, -1.458, 7.648], [-6.799, -1.458, 7.648], [-8.898, -3.11, 7.784], [-8.898, 3.887, 7.784], [-13.333, -0.388, 7.783], [-4.464, -0.388, 7.783], [-6.468, 3.054, 8.124], [-6.468, -3.942, 8.124], [-2.033, 0.445, 8.124], [-10.902, 0.445, 8.124], [-8.604, 1.446, 8.273], [-8.604, -5.551, 8.273], [-4.169, 2.053, 8.274], [-13.038, 2.053, 8.274], [-6.369, 0.784, 8.234], [-15.237, 0.784, 8.234], [-10.803, -4.281, 8.233], [-10.803, 2.716, 8.233], [-7.666, 4.295, 9.642], [-7.666, -2.701, 9.642], [-12.101, -0.797, 9.642], [-3.232, -0.797, 9.642], [-14.315, -2.051, 9.647], [-5.446, -2.051, 9.647], [-9.88, -1.447, 9.647], [-9.88, 5.55, 9.647], [-12.0, -3.079, 9.795], [-12.0, 3.918, 9.795], [-16.434, -0.419, 9.795], [-7.565, -0.419, 9.795], [-9.548, -3.926, 10.136], [-9.561, 3.08, 10.141], [-5.119, 0.434, 10.139], [-13.995, 0.426, 10.154], [-2.807, 1.436, 10.297], [-11.669, 1.443, 10.309], [-7.255, 2.078, 10.332], [-7.23, -4.948, 10.294], [-9.441, -6.209, 10.314], [-9.431, 0.805, 10.317], [-5.017, 2.718, 10.315], [-13.867, 2.698, 10.317], [-15.173, -0.788, 11.734], [-6.291, -0.789, 11.683], [-10.729, -2.695, 11.682], [-10.74, 4.297, 11.707], [-12.948, -1.433, 11.651], [-4.073, -1.449, 11.664], [-8.505, 4.912, 11.715], [-8.51, -2.031, 11.64], [-6.182, 3.94, 11.892], [-6.217, -3.077, 11.805], [-10.642, -0.406, 11.819], [-1.766, -0.437, 11.851], [-12.629, -3.882, 12.191], [-12.621, 3.102, 12.186], [-8.177, 0.418, 12.201], [-17.069, 0.388, 12.19], [-10.311, -4.954, 12.277], [-10.265, 2.078, 12.329], [-5.853, 1.467, 12.298], [-14.763, 1.456, 12.342], [-3.637, 0.801, 12.361], [-12.517, 0.824, 12.373], [-8.045, 2.706, 12.461], [-8.087, -4.311, 12.335], [-9.426, -0.781, 13.754], [-9.432, 6.217, 13.799], [-13.831, -2.713, 13.871], [-5.031, -2.713, 13.766], [-7.165, 5.569, 13.797], [-7.187, -1.476, 13.666], [-11.621, -1.984, 13.672], [-2.748, -2.049, 13.75], [-9.314, -3.022, 13.755], [-9.276, 3.95, 13.964], [-13.728, -0.442, 13.802], [-4.851, -0.48, 13.822], [-6.807, 3.03, 14.301], [-6.914, -3.898, 14.198], [-2.424, 0.476, 14.217], [-11.274, 0.433, 14.186], [-4.472, 1.983, 14.288], [-13.382, 2.079, 14.324], [-8.951, -5.487, 14.267], [-8.91, 1.442, 14.359], [-11.194, -4.164, 14.256], [-11.191, 2.716, 14.356], [-6.699, 0.69, 14.293], [-15.556, 0.809, 14.478], [-14.909, 2.323, 16.508], [-12.212, 0.979, 16.469], [-18.258, 6.599, 16.256], [-15.426, 5.441, 16.176], [-17.143, 0.503, 16.502], [-14.419, -0.748, 16.28], [-20.499, 4.965, 16.258], [-17.569, 3.607, 16.23], [-19.377, -1.205, 16.134], [-16.667, -2.442, 16.219], [-22.769, 3.353, 16.38], [-19.8, 1.877, 16.443], [-12.757, 4.112, 16.107], [-18.795, -4.238, 16.425], [-24.959, 1.527, 16.488], [-22.036, 0.184, 16.284], [-15.969, 3.798, 18.611], [-13.173, 2.44, 18.655], [-10.371, 1.028, 18.618], [-16.482, 6.727, 18.587], [-18.15, 2.006, 18.666], [-15.365, 0.598, 18.676], [-12.611, -0.733, 18.616], [-18.709, 4.987, 18.556], [-20.341, 0.168, 18.607], [-17.651, -1.167, 18.623], [-14.901, -2.371, 18.622], [-20.954, 3.296, 18.598], [-22.594, -1.522, 18.531], [-19.915, -2.791, 18.54], [-17.092, -4.111, 18.664], [-23.121, 1.505, 18.607], [-16.989, 5.106, 20.87], [-14.217, 3.794, 20.87], [-11.446, 2.483, 20.87], [-8.674, 1.171, 20.87], [-19.206, 3.357, 20.87], [-16.434, 2.045, 20.87], [-13.663, 0.734, 20.87], [-10.892, -0.578, 20.87], [-21.423, 1.608, 20.87], [-18.652, 0.296, 20.87], [-15.88, -1.016, 20.87], [-13.109, -2.328, 20.87], [-23.64, -0.141, 20.87], [-20.869, -1.453, 20.87], [-18.097, -2.765, 20.87], [-15.326, -4.077, 20.87], [-14.772, 2.191, 23.237], [-12.0, 0.879, 23.237], [-18.097, 6.564, 23.237], [-15.326, 5.252, 23.237], [-16.989, 0.442, 23.237], [-14.217, -0.87, 23.237], [-20.314, 4.815, 23.237], [-17.543, 3.503, 23.237], [-19.206, -1.307, 23.237], [-16.434, -2.619, 23.237], [-22.532, 3.066, 23.237], [-19.76, 1.754, 23.237], [-12.554, 3.94, 23.237], [-18.652, -4.368, 23.237], [-24.749, 1.316, 23.237], [-21.977, 0.005, 23.237]]}, "work_of_adhesion_is_capped": "The calculated work to part is larger than the metal's own work of cohesion, so the work of adhesion is the latter. The work to part is the interface's, and a margin of under about 0.1 J/m² doesn't settle which would break first.", "run_times": ["search of a film's placings with PET-MAD (184 atoms): 163 s on 16 vCPUs (AMD EPYC).", "r²SCAN+rVV10 relaxation of a slab (184 atoms): 551 s on 60 vCPUs (AMD EPYC).", "r²SCAN+rVV10 relaxation of a slab, 4 runs (64 to 120 atoms): 184 to 991 s each on 16 vCPUs (AMD EPYC, Intel Xeon)."]}